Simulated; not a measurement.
{"series": "XPS lines: interstitial H in a stack of Si₄O₅N₂ on Si(001), by its depth at interface 2, Si(001) under Si₄O₅N₂", "what_changes": "its depth. The atom with the hole differs too, as each member says", "about": "These values are gathered from the members' own records, and the series may have further members that aren't given here. A pair of members is compared in the methods that have both. The methods disagree on it if two put it in opposite orders, each by more than any stated margin, and it's otherwise too close to tell if one is within that margin. Signs are counted likewise. A percentage is null where the mean size is within the margin. Agreement between methods doesn't show that they're right.", "quantities": [{"quantity": "the change that the defect makes in an atom's Si 2p binding energy, in eV, with the defect in charge −1", "methods_and_checks": ["XPS binding energies by ΔSCF in VASP 6.6.1, with plane waves to 420 eV and PAW potentials, in the screened hybrid HSE06, the meta-GGA r²SCAN and the GGA PBEsol, each self-consistent. A binding energy is the total energy with one core electron taken from one atom, less the ground state's, with the atoms held. The valence electrons relax about the hole. The hole is spherical and has no spin, and the other core electrons are frozen, so there are no multiplets, spin–orbit splittings, satellites or widths. The structures were relaxed beforehand in our DFT code's HSE06. The runs have the one k-point (¼, ¼, ¼). The electron leaves the cell, and the hole's periodic images are removed by this study's own solution of Komsa and Pasquarello's model, with the layers' calculated optical permittivities. That leaves a lone hole at its nearest interface, with the thick layer on each side going on for ever, and with any layer of under 8.5 Å between them as it is. No layer has free carriers. The defect has the lowest form that a search found near its site, from starts that were built by rule or proposed by learned potentials. It's named as it was built, and its bonds show what it became. Only a few of the added and near atoms have a hole. Most near ones were picked for a bond to an added atom or for the largest change of their potential in our DFT code, so they aren't typical. Each charge has the spin that a search for lower electronic states found in our DFT code, and keeps it with the hole. Of the charges that stayed at the defect, those given are up to three that HSE06 has lowest as the Fermi level crosses the gap of Si, with the one at its top, and the neutral one of a bare O vacancy. None under −4 was tried, and those over +4 only for some impurities and added protons. The defect's own images are removed by that model too, with static permittivities, and its cell is lined up with the clean stack at the far atoms. Each binding energy is calculated as a difference from the same line in a gas, and put on an absolute scale by the measured Si 2p at 107.3 eV in SiH₄ (as given in Ozaki, arXiv:1607.05544, 2016). A shift uses no measured value. The valence edge of Si is its bulk's, at the layer's middle in the clean stack, in each functional's own bands, and a crystal's includes spin–orbit coupling. Its distance from this cell's last filled level is our DFT code's, with r²SCAN's for PBEsol. A measurement from the Fermi level is higher by that level's height over the edge. Against measurements, this study's HSE06 values (r²SCAN's at metals) were off on average by 0.32 eV (28.4%) in 55 shifts of atoms at interfaces or defects (with the right sign in 50 of the 51 of 0.3 eV or more), 0.33 eV (12.1%) in 16 shifts between layers (with the right sign in 16 of the 16 of 0.3 eV or more) and 0.42 eV (42% of a typical shift of 1 eV) in 38 lines counted from another element's or from a metal's Fermi level. Our marks are 25% with nine right signs in ten for each of the first two groups, and 0.5 eV for the third. By those, the first misses. Without GeO₂'s values, whose miss led us to change Ge's PAW file, the first group was 0.29 eV (26.6%) off, and the first misses. 49 more measured values have no calculated one. A measured peak's assignment to a bonding is itself often inferred, and some were measured on another shell, as Ga's and Ge's 3d. Of the shifts in the first two groups, Si's 36 were 0.20 eV (10.8%) off. As a test of the frozen core, HSE06's shifts between gas molecules were set against all-electron ΔSCF in PySCF: Si 2p was, on average over 5 shifts, 0.26 eV (12%) too large. Each value is one atom's, in one small model, and atoms of one bonding differ by a few tenths of an eV in a glass. The core is frozen but for the hole."], "members": [{"member": "interstitial H, 7.9 Å into the Si from interface 1: Si53, 2.6 Å from the defect's centre, with bonds to four Si", "HSE06": -0.62, "r²SCAN": -0.6, "PBEsol": -0.53}, {"member": "interstitial H, 7.9 Å into the Si from interface 1: Si56, bonded to the added H, with bonds to four Si and one H", "HSE06": -0.5, "r²SCAN": -0.49, "PBEsol": -0.45}, {"member": "interstitial H, 4.2 Å into the amorphous Si₄O₅N₂ from interface 1: Si176, bonded to the added H, with bonds to three O, one H and one N", "HSE06": -1.9, "r²SCAN": -1.87, "PBEsol": -1.76}, {"member": "interstitial H, 0.7 Å into the Si from interface 2: Si12, 4.1 Å from the defect's centre, with bonds to three Si and one O", "HSE06": -0.29, "r²SCAN": -0.27, "PBEsol": -0.23}, {"member": "interstitial H, 0.7 Å into the Si from interface 2: Si9, 2.7 Å from the defect's centre, with bonds to two O and two Si", "HSE06": -0.76, "r²SCAN": -0.73, "PBEsol": -0.64}, {"member": "interstitial H, 0.7 Å into the Si from interface 2: Si18, bonded to the added H, with bonds to three Si and one H", "HSE06": -0.48, "r²SCAN": -0.46, "PBEsol": -0.43}, {"member": "interstitial H, 1.4 Å into the Si from interface 2: Si162, 4.4 Å from the defect's centre, with bonds to two O, one N and one Si", "HSE06": -0.32, "r²SCAN": -0.31, "PBEsol": -0.27}, {"member": "interstitial H, 1.4 Å into the Si from interface 2: Si7, bonded to the added H, with bonds to two O, two Si and one H", "HSE06": -1.15, "r²SCAN": -1.14, "PBEsol": -1.04}, {"member": "interstitial H, 1.9 Å into the Si from interface 2: Si1, bonded to the added H, with bonds to two Si, one H, one N and one O", "HSE06": -0.96, "r²SCAN": -0.93, "PBEsol": -0.85}, {"member": "interstitial H, 1.9 Å into the Si from interface 2: Si181, 3.9 Å from the defect's centre, with bonds to two N and two O", "HSE06": -0.79, "r²SCAN": -0.77, "PBEsol": -0.69}], "agreement": {"margin": 0.1, "all methods": {"on_each_member's_sign": {"agree": 10, "disagree": 0}, "on_each_pair's_order": {"agree": 40, "disagree": 0, "too_close_to_tell": 5}}, "r²SCAN against HSE06": {"on_each_member's_sign": {"agree": 10, "disagree": 0}, "on_each_pair's_order": {"agree": 42, "disagree": 0, "too_close_to_tell": 3}, "mean_difference": 0.02, "mean_absolute_difference_as_percent_of_the_mean_size": 2.6, "mean_absolute_difference_in_changes_between_members_as_percent_of_their_mean_size": 1.8}, "PBEsol against HSE06": {"on_each_member's_sign": {"agree": 10, "disagree": 0}, "on_each_pair's_order": {"agree": 40, "disagree": 0, "too_close_to_tell": 5}, "mean_difference": 0.088, "mean_absolute_difference_as_percent_of_the_mean_size": 11.3, "mean_absolute_difference_in_changes_between_members_as_percent_of_their_mean_size": 7.4}}}, {"quantity": "the change that the defect makes in an atom's N 1s binding energy, in eV, with the defect in charge −1", "methods_and_checks": ["XPS binding energies by ΔSCF in VASP 6.6.1, with plane waves to 420 eV and PAW potentials, in the screened hybrid HSE06, the meta-GGA r²SCAN and the GGA PBEsol, each self-consistent. A binding energy is the total energy with one core electron taken from one atom, less the ground state's, with the atoms held. The valence electrons relax about the hole. The hole is spherical and has no spin, and the other core electrons are frozen, so there are no multiplets, spin–orbit splittings, satellites or widths. The structures were relaxed beforehand in our DFT code's HSE06. The runs have the one k-point (¼, ¼, ¼). The electron leaves the cell, and the hole's periodic images are removed by this study's own solution of Komsa and Pasquarello's model, with the layers' calculated optical permittivities. That leaves a lone hole at its nearest interface, with the thick layer on each side going on for ever, and with any layer of under 8.5 Å between them as it is. No layer has free carriers. The defect has the lowest form that a search found near its site, from starts that were built by rule or proposed by learned potentials. It's named as it was built, and its bonds show what it became. Only a few of the added and near atoms have a hole. Most near ones were picked for a bond to an added atom or for the largest change of their potential in our DFT code, so they aren't typical. Each charge has the spin that a search for lower electronic states found in our DFT code, and keeps it with the hole. Of the charges that stayed at the defect, those given are up to three that HSE06 has lowest as the Fermi level crosses the gap of Si, with the one at its top, and the neutral one of a bare O vacancy. None under −4 was tried, and those over +4 only for some impurities and added protons. The defect's own images are removed by that model too, with static permittivities, and its cell is lined up with the clean stack at the far atoms. Each binding energy is calculated as a difference from the same line in a gas, and put on an absolute scale by the measured N 1s at 405.56 eV in NH₃ (as given in Huang, J. Chem. Theory Comput., 20, 7990, 2024). A shift uses no measured value. The valence edge of Si is its bulk's, at the layer's middle in the clean stack, in each functional's own bands, and a crystal's includes spin–orbit coupling. Its distance from this cell's last filled level is our DFT code's, with r²SCAN's for PBEsol. A measurement from the Fermi level is higher by that level's height over the edge. Against measurements, this study's HSE06 values (r²SCAN's at metals) were off on average by 0.32 eV (28.4%) in 55 shifts of atoms at interfaces or defects (with the right sign in 50 of the 51 of 0.3 eV or more), 0.33 eV (12.1%) in 16 shifts between layers (with the right sign in 16 of the 16 of 0.3 eV or more) and 0.42 eV (42% of a typical shift of 1 eV) in 38 lines counted from another element's or from a metal's Fermi level. Our marks are 25% with nine right signs in ten for each of the first two groups, and 0.5 eV for the third. By those, the first misses. Without GeO₂'s values, whose miss led us to change Ge's PAW file, the first group was 0.29 eV (26.6%) off, and the first misses. 49 more measured values have no calculated one. A measured peak's assignment to a bonding is itself often inferred, and some were measured on another shell, as Ga's and Ge's 3d. As a test of the frozen core, HSE06's shifts between gas molecules were set against all-electron ΔSCF in PySCF: N 1s was, on average over 5 shifts, 0.07 eV (2%) off. Each value is one atom's, in one small model, and atoms of one bonding differ by a few tenths of an eV in a glass. The core is frozen but for the hole."], "members": [{"member": "interstitial H, 4.2 Å into the amorphous Si₄O₅N₂ from interface 1: N138, 4.7 Å from the defect's centre, with bonds to three Si", "HSE06": -0.35, "r²SCAN": -0.35, "PBEsol": -0.32}, {"member": "interstitial H, 1.4 Å into the Si from interface 2: N123, 4.9 Å from the defect's centre, with bonds to three Si", "HSE06": -0.37, "r²SCAN": -0.36, "PBEsol": -0.31}, {"member": "interstitial H, 1.9 Å into the Si from interface 2: N142, 2.2 Å from the defect's centre, with bonds to three Si", "HSE06": -1.12, "r²SCAN": -1.1, "PBEsol": -0.98}], "agreement": {"margin": 0.1, "all methods": {"on_each_member's_sign": {"agree": 3, "disagree": 0}, "on_each_pair's_order": {"agree": 2, "disagree": 0, "too_close_to_tell": 1}}, "r²SCAN against HSE06": {"on_each_member's_sign": {"agree": 3, "disagree": 0}, "on_each_pair's_order": {"agree": 2, "disagree": 0, "too_close_to_tell": 1}, "mean_difference": 0.01, "mean_absolute_difference_as_percent_of_the_mean_size": 1.6, "mean_absolute_difference_in_changes_between_members_as_percent_of_their_mean_size": 2.6}, "PBEsol against HSE06": {"on_each_member's_sign": {"agree": 3, "disagree": 0}, "on_each_pair's_order": {"agree": 2, "disagree": 0, "too_close_to_tell": 1}, "mean_difference": 0.0767, "mean_absolute_difference_as_percent_of_the_mean_size": 12.5, "mean_absolute_difference_in_changes_between_members_as_percent_of_their_mean_size": 14.3}}}, {"quantity": "the change that the defect makes in an atom's O 1s binding energy, in eV, with the defect in charge −1", "methods_and_checks": ["XPS binding energies by ΔSCF in VASP 6.6.1, with plane waves to 420 eV and PAW potentials, in the screened hybrid HSE06, the meta-GGA r²SCAN and the GGA PBEsol, each self-consistent. A binding energy is the total energy with one core electron taken from one atom, less the ground state's, with the atoms held. The valence electrons relax about the hole. The hole is spherical and has no spin, and the other core electrons are frozen, so there are no multiplets, spin–orbit splittings, satellites or widths. The structures were relaxed beforehand in our DFT code's HSE06. The runs have the one k-point (¼, ¼, ¼). The electron leaves the cell, and the hole's periodic images are removed by this study's own solution of Komsa and Pasquarello's model, with the layers' calculated optical permittivities. That leaves a lone hole at its nearest interface, with the thick layer on each side going on for ever, and with any layer of under 8.5 Å between them as it is. No layer has free carriers. The defect has the lowest form that a search found near its site, from starts that were built by rule or proposed by learned potentials. It's named as it was built, and its bonds show what it became. Only a few of the added and near atoms have a hole. Most near ones were picked for a bond to an added atom or for the largest change of their potential in our DFT code, so they aren't typical. Each charge has the spin that a search for lower electronic states found in our DFT code, and keeps it with the hole. Of the charges that stayed at the defect, those given are up to three that HSE06 has lowest as the Fermi level crosses the gap of Si, with the one at its top, and the neutral one of a bare O vacancy. None under −4 was tried, and those over +4 only for some impurities and added protons. The defect's own images are removed by that model too, with static permittivities, and its cell is lined up with the clean stack at the far atoms. Each binding energy is calculated as a difference from the same line in a gas, and put on an absolute scale by the measured O 1s at 539.9 eV in H₂O (as given in Huang, J. Chem. Theory Comput., 20, 7990, 2024). A shift uses no measured value. The valence edge of Si is its bulk's, at the layer's middle in the clean stack, in each functional's own bands, and a crystal's includes spin–orbit coupling. Its distance from this cell's last filled level is our DFT code's, with r²SCAN's for PBEsol. A measurement from the Fermi level is higher by that level's height over the edge. Against measurements, this study's HSE06 values (r²SCAN's at metals) were off on average by 0.32 eV (28.4%) in 55 shifts of atoms at interfaces or defects (with the right sign in 50 of the 51 of 0.3 eV or more), 0.33 eV (12.1%) in 16 shifts between layers (with the right sign in 16 of the 16 of 0.3 eV or more) and 0.42 eV (42% of a typical shift of 1 eV) in 38 lines counted from another element's or from a metal's Fermi level. Our marks are 25% with nine right signs in ten for each of the first two groups, and 0.5 eV for the third. By those, the first misses. Without GeO₂'s values, whose miss led us to change Ge's PAW file, the first group was 0.29 eV (26.6%) off, and the first misses. 49 more measured values have no calculated one. A measured peak's assignment to a bonding is itself often inferred, and some were measured on another shell, as Ga's and Ge's 3d. Of the shifts in the first two groups, O's 12 were 0.50 eV (32.1%) off. As a test of the frozen core, HSE06's shifts between gas molecules were set against all-electron ΔSCF in PySCF: O 1s was, on average over 15 shifts, 0.02 eV (1%) off. Each value is one atom's, in one small model, and atoms of one bonding differ by a few tenths of an eV in a glass. The core is frozen but for the hole."], "members": [{"member": "interstitial H, 4.2 Å into the amorphous Si₄O₅N₂ from interface 1: O206, 2.2 Å from the defect's centre, with bonds to two Si", "HSE06": -1.97, "r²SCAN": -1.93, "PBEsol": -1.81}, {"member": "interstitial H, 0.7 Å into the Si from interface 2: O120, 5.3 Å from the defect's centre, with bonds to two Si", "HSE06": -0.24, "r²SCAN": -0.22, "PBEsol": -0.19}, {"member": "interstitial H, 0.7 Å into the Si from interface 2: O193, 3.2 Å from the defect's centre, with bonds to two Si", "HSE06": -0.43, "r²SCAN": -0.41, "PBEsol": -0.36}], "agreement": {"margin": 0.1, "all methods": {"on_each_member's_sign": {"agree": 3, "disagree": 0}, "on_each_pair's_order": {"agree": 3, "disagree": 0}}, "r²SCAN against HSE06": {"on_each_member's_sign": {"agree": 3, "disagree": 0}, "on_each_pair's_order": {"agree": 3, "disagree": 0}, "mean_difference": 0.0267, "mean_absolute_difference_as_percent_of_the_mean_size": 3.0, "mean_absolute_difference_in_changes_between_members_as_percent_of_their_mean_size": 1.2}, "PBEsol against HSE06": {"on_each_member's_sign": {"agree": 3, "disagree": 0}, "on_each_pair's_order": {"agree": 3, "disagree": 0}, "mean_difference": 0.0933, "mean_absolute_difference_as_percent_of_the_mean_size": 10.6, "mean_absolute_difference_in_changes_between_members_as_percent_of_their_mean_size": 6.4}}}, {"quantity": "the change that the defect makes in an atom's N 1s binding energy, in eV, with the defect in charge +1", "methods_and_checks": ["XPS binding energies by ΔSCF in VASP 6.6.1, with plane waves to 420 eV and PAW potentials, in the screened hybrid HSE06, the meta-GGA r²SCAN and the GGA PBEsol, each self-consistent. A binding energy is the total energy with one core electron taken from one atom, less the ground state's, with the atoms held. The valence electrons relax about the hole. The hole is spherical and has no spin, and the other core electrons are frozen, so there are no multiplets, spin–orbit splittings, satellites or widths. The structures were relaxed beforehand in our DFT code's HSE06. The runs have the one k-point (¼, ¼, ¼). The electron leaves the cell, and the hole's periodic images are removed by this study's own solution of Komsa and Pasquarello's model, with the layers' calculated optical permittivities. That leaves a lone hole at its nearest interface, with the thick layer on each side going on for ever, and with any layer of under 8.5 Å between them as it is. No layer has free carriers. The defect has the lowest form that a search found near its site, from starts that were built by rule or proposed by learned potentials. It's named as it was built, and its bonds show what it became. Only a few of the added and near atoms have a hole. Most near ones were picked for a bond to an added atom or for the largest change of their potential in our DFT code, so they aren't typical. Each charge has the spin that a search for lower electronic states found in our DFT code, and keeps it with the hole. Of the charges that stayed at the defect, those given are up to three that HSE06 has lowest as the Fermi level crosses the gap of Si, with the one at its top, and the neutral one of a bare O vacancy. None under −4 was tried, and those over +4 only for some impurities and added protons. The defect's own images are removed by that model too, with static permittivities, and its cell is lined up with the clean stack at the far atoms. Each binding energy is calculated as a difference from the same line in a gas, and put on an absolute scale by the measured N 1s at 405.56 eV in NH₃ (as given in Huang, J. Chem. Theory Comput., 20, 7990, 2024). A shift uses no measured value. The valence edge of Si is its bulk's, at the layer's middle in the clean stack, in each functional's own bands, and a crystal's includes spin–orbit coupling. Its distance from this cell's last filled level is our DFT code's, with r²SCAN's for PBEsol. A measurement from the Fermi level is higher by that level's height over the edge. Against measurements, this study's HSE06 values (r²SCAN's at metals) were off on average by 0.32 eV (28.4%) in 55 shifts of atoms at interfaces or defects (with the right sign in 50 of the 51 of 0.3 eV or more), 0.33 eV (12.1%) in 16 shifts between layers (with the right sign in 16 of the 16 of 0.3 eV or more) and 0.42 eV (42% of a typical shift of 1 eV) in 38 lines counted from another element's or from a metal's Fermi level. Our marks are 25% with nine right signs in ten for each of the first two groups, and 0.5 eV for the third. By those, the first misses. Without GeO₂'s values, whose miss led us to change Ge's PAW file, the first group was 0.29 eV (26.6%) off, and the first misses. 49 more measured values have no calculated one. A measured peak's assignment to a bonding is itself often inferred, and some were measured on another shell, as Ga's and Ge's 3d. As a test of the frozen core, HSE06's shifts between gas molecules were set against all-electron ΔSCF in PySCF: N 1s was, on average over 5 shifts, 0.07 eV (2%) off. Each value is one atom's, in one small model, and atoms of one bonding differ by a few tenths of an eV in a glass. The core is frozen but for the hole."], "members": [{"member": "interstitial H, 4.9 Å into the amorphous Si₄O₅N₂ from interface 2: N138, bonded to the added H, with bonds to three Si and one H", "HSE06": 3.27, "r²SCAN": 3.23, "PBEsol": 3.04}, {"member": "interstitial H, 1.7 Å into the amorphous Si₄O₅N₂ from interface 2: N123, bonded to the added H, with bonds to three Si and one H", "HSE06": 2.92, "r²SCAN": 2.88, "PBEsol": 2.68}, {"member": "interstitial H, at interface 2: N142, bonded to the added H, with bonds to three Si and one H", "HSE06": 2.4, "r²SCAN": 2.35, "PBEsol": 2.16}], "agreement": {"margin": 0.1, "all methods": {"on_each_member's_sign": {"agree": 3, "disagree": 0}, "on_each_pair's_order": {"agree": 3, "disagree": 0}}, "r²SCAN against HSE06": {"on_each_member's_sign": {"agree": 3, "disagree": 0}, "on_each_pair's_order": {"agree": 3, "disagree": 0}, "mean_difference": -0.0433, "mean_absolute_difference_as_percent_of_the_mean_size": 1.5, "mean_absolute_difference_in_changes_between_members_as_percent_of_their_mean_size": 1.1}, "PBEsol against HSE06": {"on_each_member's_sign": {"agree": 3, "disagree": 0}, "on_each_pair's_order": {"agree": 3, "disagree": 0}, "mean_difference": -0.237, "mean_absolute_difference_as_percent_of_the_mean_size": 8.3, "mean_absolute_difference_in_changes_between_members_as_percent_of_their_mean_size": 1.1}}}, {"quantity": "the change that the defect makes in an atom's O 1s binding energy, in eV, with the defect in charge +1", "methods_and_checks": ["XPS binding energies by ΔSCF in VASP 6.6.1, with plane waves to 420 eV and PAW potentials, in the screened hybrid HSE06, the meta-GGA r²SCAN and the GGA PBEsol, each self-consistent. A binding energy is the total energy with one core electron taken from one atom, less the ground state's, with the atoms held. The valence electrons relax about the hole. The hole is spherical and has no spin, and the other core electrons are frozen, so there are no multiplets, spin–orbit splittings, satellites or widths. The structures were relaxed beforehand in our DFT code's HSE06. The runs have the one k-point (¼, ¼, ¼). The electron leaves the cell, and the hole's periodic images are removed by this study's own solution of Komsa and Pasquarello's model, with the layers' calculated optical permittivities. That leaves a lone hole at its nearest interface, with the thick layer on each side going on for ever, and with any layer of under 8.5 Å between them as it is. No layer has free carriers. The defect has the lowest form that a search found near its site, from starts that were built by rule or proposed by learned potentials. It's named as it was built, and its bonds show what it became. Only a few of the added and near atoms have a hole. Most near ones were picked for a bond to an added atom or for the largest change of their potential in our DFT code, so they aren't typical. Each charge has the spin that a search for lower electronic states found in our DFT code, and keeps it with the hole. Of the charges that stayed at the defect, those given are up to three that HSE06 has lowest as the Fermi level crosses the gap of Si, with the one at its top, and the neutral one of a bare O vacancy. None under −4 was tried, and those over +4 only for some impurities and added protons. The defect's own images are removed by that model too, with static permittivities, and its cell is lined up with the clean stack at the far atoms. Each binding energy is calculated as a difference from the same line in a gas, and put on an absolute scale by the measured O 1s at 539.9 eV in H₂O (as given in Huang, J. Chem. Theory Comput., 20, 7990, 2024). A shift uses no measured value. The valence edge of Si is its bulk's, at the layer's middle in the clean stack, in each functional's own bands, and a crystal's includes spin–orbit coupling. Its distance from this cell's last filled level is our DFT code's, with r²SCAN's for PBEsol. A measurement from the Fermi level is higher by that level's height over the edge. Against measurements, this study's HSE06 values (r²SCAN's at metals) were off on average by 0.32 eV (28.4%) in 55 shifts of atoms at interfaces or defects (with the right sign in 50 of the 51 of 0.3 eV or more), 0.33 eV (12.1%) in 16 shifts between layers (with the right sign in 16 of the 16 of 0.3 eV or more) and 0.42 eV (42% of a typical shift of 1 eV) in 38 lines counted from another element's or from a metal's Fermi level. Our marks are 25% with nine right signs in ten for each of the first two groups, and 0.5 eV for the third. By those, the first misses. Without GeO₂'s values, whose miss led us to change Ge's PAW file, the first group was 0.29 eV (26.6%) off, and the first misses. 49 more measured values have no calculated one. A measured peak's assignment to a bonding is itself often inferred, and some were measured on another shell, as Ga's and Ge's 3d. Of the shifts in the first two groups, O's 12 were 0.50 eV (32.1%) off. As a test of the frozen core, HSE06's shifts between gas molecules were set against all-electron ΔSCF in PySCF: O 1s was, on average over 15 shifts, 0.02 eV (1%) off. Each value is one atom's, in one small model, and atoms of one bonding differ by a few tenths of an eV in a glass. The core is frozen but for the hole."], "members": [{"member": "interstitial H, 4.9 Å into the amorphous Si₄O₅N₂ from interface 2: O206, 3.7 Å from the defect's centre, with bonds to two Si", "HSE06": 0.47, "r²SCAN": 0.46, "PBEsol": 0.43}, {"member": "interstitial H, 0.9 Å into the Si from interface 2: O120, 2.5 Å from the defect's centre, with bonds to three Si", "HSE06": 2.17, "r²SCAN": 2.14, "PBEsol": 1.99}, {"member": "interstitial H, 1.0 Å into the Si from interface 2: O193, 2.6 Å from the defect's centre, with bonds to two Si", "HSE06": 0.93, "r²SCAN": 0.89, "PBEsol": 0.8}], "agreement": {"margin": 0.1, "all methods": {"on_each_member's_sign": {"agree": 3, "disagree": 0}, "on_each_pair's_order": {"agree": 3, "disagree": 0}}, "r²SCAN against HSE06": {"on_each_member's_sign": {"agree": 3, "disagree": 0}, "on_each_pair's_order": {"agree": 3, "disagree": 0}, "mean_difference": -0.0267, "mean_absolute_difference_as_percent_of_the_mean_size": 2.2, "mean_absolute_difference_in_changes_between_members_as_percent_of_their_mean_size": 1.8}, "PBEsol against HSE06": {"on_each_member's_sign": {"agree": 3, "disagree": 0}, "on_each_pair's_order": {"agree": 3, "disagree": 0}, "mean_difference": -0.117, "mean_absolute_difference_as_percent_of_the_mean_size": 9.8, "mean_absolute_difference_in_changes_between_members_as_percent_of_their_mean_size": 8.2}}}, {"quantity": "the change that the defect makes in an atom's Si 2p binding energy, in eV, with the defect in charge +1", "methods_and_checks": ["XPS binding energies by ΔSCF in VASP 6.6.1, with plane waves to 420 eV and PAW potentials, in the screened hybrid HSE06, the meta-GGA r²SCAN and the GGA PBEsol, each self-consistent. A binding energy is the total energy with one core electron taken from one atom, less the ground state's, with the atoms held. The valence electrons relax about the hole. The hole is spherical and has no spin, and the other core electrons are frozen, so there are no multiplets, spin–orbit splittings, satellites or widths. The structures were relaxed beforehand in our DFT code's HSE06. The runs have the one k-point (¼, ¼, ¼). The electron leaves the cell, and the hole's periodic images are removed by this study's own solution of Komsa and Pasquarello's model, with the layers' calculated optical permittivities. That leaves a lone hole at its nearest interface, with the thick layer on each side going on for ever, and with any layer of under 8.5 Å between them as it is. No layer has free carriers. The defect has the lowest form that a search found near its site, from starts that were built by rule or proposed by learned potentials. It's named as it was built, and its bonds show what it became. Only a few of the added and near atoms have a hole. Most near ones were picked for a bond to an added atom or for the largest change of their potential in our DFT code, so they aren't typical. Each charge has the spin that a search for lower electronic states found in our DFT code, and keeps it with the hole. Of the charges that stayed at the defect, those given are up to three that HSE06 has lowest as the Fermi level crosses the gap of Si, with the one at its top, and the neutral one of a bare O vacancy. None under −4 was tried, and those over +4 only for some impurities and added protons. The defect's own images are removed by that model too, with static permittivities, and its cell is lined up with the clean stack at the far atoms. Each binding energy is calculated as a difference from the same line in a gas, and put on an absolute scale by the measured Si 2p at 107.3 eV in SiH₄ (as given in Ozaki, arXiv:1607.05544, 2016). A shift uses no measured value. The valence edge of Si is its bulk's, at the layer's middle in the clean stack, in each functional's own bands, and a crystal's includes spin–orbit coupling. Its distance from this cell's last filled level is our DFT code's, with r²SCAN's for PBEsol. A measurement from the Fermi level is higher by that level's height over the edge. Against measurements, this study's HSE06 values (r²SCAN's at metals) were off on average by 0.32 eV (28.4%) in 55 shifts of atoms at interfaces or defects (with the right sign in 50 of the 51 of 0.3 eV or more), 0.33 eV (12.1%) in 16 shifts between layers (with the right sign in 16 of the 16 of 0.3 eV or more) and 0.42 eV (42% of a typical shift of 1 eV) in 38 lines counted from another element's or from a metal's Fermi level. Our marks are 25% with nine right signs in ten for each of the first two groups, and 0.5 eV for the third. By those, the first misses. Without GeO₂'s values, whose miss led us to change Ge's PAW file, the first group was 0.29 eV (26.6%) off, and the first misses. 49 more measured values have no calculated one. A measured peak's assignment to a bonding is itself often inferred, and some were measured on another shell, as Ga's and Ge's 3d. Of the shifts in the first two groups, Si's 36 were 0.20 eV (10.8%) off. As a test of the frozen core, HSE06's shifts between gas molecules were set against all-electron ΔSCF in PySCF: Si 2p was, on average over 5 shifts, 0.26 eV (12%) too large. Each value is one atom's, in one small model, and atoms of one bonding differ by a few tenths of an eV in a glass. The core is frozen but for the hole."], "members": [{"member": "interstitial H, 4.9 Å into the amorphous Si₄O₅N₂ from interface 2: Si176, 4.4 Å from the defect's centre, with bonds to three O and one N", "HSE06": 0.43, "r²SCAN": 0.42, "PBEsol": 0.39}, {"member": "interstitial H, 1.7 Å into the amorphous Si₄O₅N₂ from interface 2: Si162, 2.3 Å from the defect's centre, with bonds to two O, one N and one Si", "HSE06": 1.21, "r²SCAN": 1.16, "PBEsol": 1.08}, {"member": "interstitial H, 1.7 Å into the amorphous Si₄O₅N₂ from interface 2: Si7, 2.9 Å from the defect's centre, with bonds to two O and two Si", "HSE06": 0.55, "r²SCAN": 0.52, "PBEsol": 0.48}, {"member": "interstitial H, at interface 2: Si1, 2.3 Å from the defect's centre, with bonds to two Si, one N and one O", "HSE06": 0.82, "r²SCAN": 0.78, "PBEsol": 0.69}, {"member": "interstitial H, at interface 2: Si181, 2.2 Å from the defect's centre, with bonds to two N and two O", "HSE06": 1.06, "r²SCAN": 1.02, "PBEsol": 0.94}, {"member": "interstitial H, 0.9 Å into the Si from interface 2: Si12, bonded to the added H, with bonds to two Si, one H and one O", "HSE06": 0.82, "r²SCAN": 0.79, "PBEsol": 0.66}, {"member": "interstitial H, 0.9 Å into the Si from interface 2: Si9, 4.4 Å from the defect's centre, with bonds to two O and two Si", "HSE06": 0.28, "r²SCAN": 0.26, "PBEsol": 0.22}, {"member": "interstitial H, 1.0 Å into the Si from interface 2: Si18, bonded to the added H, with bonds to three Si and one H", "HSE06": 1.14}, {"member": "interstitial H, 8.0 Å into the Si from interface 2: Si53, bonded to the added H, with bonds to three Si and one H", "HSE06": 1.08}, {"member": "interstitial H, 8.0 Å into the Si from interface 2: Si56, bonded to the added H, with bonds to three Si and one H", "HSE06": 1.1}], "agreement": {"margin": 0.1, "all methods": {"on_each_member's_sign": {"agree": 7, "disagree": 0}, "on_each_pair's_order": {"agree": 19, "disagree": 0, "too_close_to_tell": 2}}, "r²SCAN against HSE06": {"on_each_member's_sign": {"agree": 7, "disagree": 0}, "on_each_pair's_order": {"agree": 19, "disagree": 0, "too_close_to_tell": 2}, "mean_difference": -0.0314, "mean_absolute_difference_as_percent_of_the_mean_size": 4.3, "mean_absolute_difference_in_changes_between_members_as_percent_of_their_mean_size": 3.9}, "PBEsol against HSE06": {"on_each_member's_sign": {"agree": 7, "disagree": 0}, "on_each_pair's_order": {"agree": 19, "disagree": 0, "too_close_to_tell": 2}, "mean_difference": -0.101, "mean_absolute_difference_as_percent_of_the_mean_size": 13.7, "mean_absolute_difference_in_changes_between_members_as_percent_of_their_mean_size": 13.0}}}]}